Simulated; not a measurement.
{"formula": "K4CaU3O12", "space_group": "Im-3m", "property": "dielectric response", "method": {"name": "r²SCAN perturbation theory, at 0 K", "program": "dft", "known_error": "In our tests against measurements, in r²SCAN, electronic permittivities under 5, in transition metals' compounds, were typically 10% off (4 crystals), and static ones under 20 were 4% off (85, mostly measured at room temperature), but no tested crystal had Pa or a heavier actinide."}, "notes": ["The indices and the reflectance, at normal incidence, hold well below the gap and above the vibrations, and the polarisability is by Clausius and Mossotti's relation.", "Tensors have x along a and y in the plane of a and b, and a Born tensor is that of the atom at its site's listed position, with a row for each direction of the field. An element's sites are numbered in the structure's order.", "The listed frequencies are harmonic, at Γ and transverse, with each degenerate set given once, and a negative one is imaginary. Stability away from Γ wasn't calculated.", "The values leave out spin–orbit coupling.", "The remaining notes are on the crystal's structure and ground state.", "Where empty 5f levels set the gap, that in r²SCAN can be far narrower than a hybrid functional's, and we haven't tested it against measurement.", "With spin–orbit coupling a gap in r²SCAN is usually too narrow, so it needn't be nearer the real one than the gap without."], "caution": "Some of these results are doubtful; see the notes after them.", "structure": {"cell": {"a": 8.602}, "sites": [["K", "8c", 0.25, 0.25, 0.25], ["Ca", "2a", 0, 0, 0], ["U", "6b", 0, 0.5, 0.5], ["O", "12d", 0.25, 0, 0.5], ["O", "12e", 0.2734, 0, 0]], "relaxed_in": "r²SCAN", "starting_structure": "a measured one from the Crystallography Open Database"}, "values": {"static_permittivity": 14.6, "electronic_permittivity": 4.12, "ionic_permittivity": 10.4, "refractive_index": 2.03, "principal_refractive_indices": [2.031, 2.031, 2.031], "birefringence": 0.0, "reflectance_below_the_gap": 0.116, "electronic_polarisability_Å3_per_formula_unit": 38.8, "static_permittivity_tensor": [[14.6, 0, 0], [0, 14.6, 0], [0, 0, 14.6]], "electronic_permittivity_tensor": [[4.12, 0, 0], [0, 4.12, 0], [0, 0, 4.12]], "born_charges_e": [{"site": "K", "mean": 1.18, "tensor": [[1.18, -0.15, -0.15], [-0.15, 1.18, -0.15], [-0.15, -0.15, 1.18]]}, {"site": "Ca", "mean": 3.16}, {"site": "U", "mean": 6.58, "tensor": [[5.45, 0, 0], [0, 7.15, 0], [0, 0, 7.15]]}, {"site": "O1", "mean": -2.64, "tensor": [[-6.17, 0, 0], [0, -0.87, 0], [0, 0, -0.87]]}, {"site": "O2", "mean": -1.96, "tensor": [[-3.62, 0, 0], [0, -1.14, 0], [0, 0, -1.14]]}], "infrared_active_frequencies_cm-1": [97, 102, 120, 210, 255, 268, 464, 645], "permittivity_that_each_adds": [1.1, 0.02, 1.98, 0.13, 3.36, 0.01, 3.24, 0.61], "other_optical_frequencies_cm-1": [-21, 93, 111, 112, 170, 180, 208, 252, 256, 296, 336, 459, 732, 794], "highest_polar_longitudinal_frequency_cm-1": 755}, "ground_state": {"method": "r²SCAN", "program": "dft", "energy_above_hull_meV_per_atom": 0, "magnetic_order": "none"}, "notes_on_the_results": {"notes": ["Of the 10.4 that the ions add to the mean permittivity, 3.36 comes from the vibration at 255 cm⁻¹ (kinetic energy 75% O, 12% U and 12% Ca), 3.24 from that at 464 cm⁻¹ (97% O) and 1.98 from that at 120 cm⁻¹ (83% K).", "The lowest optical vibration's kinetic energy is 100% O, and the highest one's 100% O.", "The lowest frequency is too near zero to tell whether the crystal would distort, since for such a vibration a real one under 32 cm⁻¹ can't be told from an imaginary one.", "By site, the lowest vibration's kinetic energy is 59% O1 and 41% O2.", "The structure's symmetry forbids piezoelectricity."]}, "run_times": {"this_property": ["r²SCAN DFPT Γ-point phonons, permittivity and Born charges with their ground state (20 atoms, 4×4×4 k-mesh, 4×4×4 k-mesh for the field's response in a reduced basis): 4.0 min on 16 vCPUs (AMD EPYC)."]}}